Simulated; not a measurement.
{"subject": "A step of wet etching: the Si–O bond of Si(OH)₂F–OSi(OH)₃, attacked in water by water, with 3 further water molecules", "context": "The cluster is a free molecule that stands for one site of SiO₂, with no lattice to hold it. The etchant is met in rinses and every aqueous bath. Clusters and etchants are crossed systematically, so this needn't be a workable etch, and one step's rate isn't a film's etch rate.", "cluster_smiles": "O[Si](O)(O)[O:2][Si:1](O)(O)F", "etchant_smiles": "[OH2:3]", "numbered_atoms": "1 is the centre, 2 leaves it, and 3 or an atom like it attacks. Protons on N, O, S and halogens are free to move, so the names are of the starting forms.", "total_charge": 0, "method": {"search": "A learned potential (OrbMol-v2), with a correction for the solvent that we fitted to DFT, searched at random for the complexes, intermediates and saddles, with protons passing directly or by way of the other molecules. It kept only paths on which the named etchant breaks the named bond, though a water may bind the centre too, and which leave the cluster's other bonds whole. So an attack by another of the molecules, on another bond or on a capping group may be faster. Most of that search ran on a quicker network that we taught to copy the potential, which then refined the lowest. All structures are closed shells, so no path by way of radicals, or of the solid's own electrons and holes, was searched.", "structures_and_vibrations": "B3LYP-D4 in PySCF, in a C-PCM continuum of water with SMD's radii (but at least 2 Å for metals), then converged the lowest candidates, followed each saddle downhill to both its ends by relaxations in short steps, and gave the vibrations, by differences of its forces. Its basis is def2-SVP on H to F, and def2-TZVP on heavier atoms without the main groups' f functions, with diffuse functions on N, chalcogens and halogens. Every structure, vibration and energy here is from DFT or beyond. ", "energies": "Final energies are single points by PySCF, in the def2-TZVPD basis with density fitting, in SMD's continuum of water at 25 °C, with SMD18's radii for Br and I and at least 2 Å for each metal. Elements past Kr have def2's scalar-relativistic core potentials, and there is no other relativity, no spin–orbit coupling and no counterpoise correction. The second continuum is C-PCM, with 1.2 times the van der Waals radii (1.32 Å for H, and at least 2.4 Å for metals) and no surface tensions. The values in a vacuum are on the same structures. There most ions with two or more negative charges don't bind their last electrons, which only the basis holds in. CCSD(T) is a composite estimate of its basis limit in a vacuum, with ωB97M-V's solvation energy added: Hartree–Fock in quadruple zeta, MP2's correlation extrapolated from triple and quadruple zeta (both by PySCF), and Psi4's DLPNO-CCSD(T) less its local MP2 in triple zeta, with its normal cut-offs, but for a tight one on pairs and looser ones on triples. The bases are jun-cc-pV(n+d)Z for H, B to F and Al to Cl, cc-pwCVnZ for the d block, and aug-cc-pwCVnZ less its highest diffuse shell for the heavier p block, with core potentials from Cu on. The d block's outer cores and the heavier p block's d shells are correlated, and other cores are frozen. On 14 small reactions of ours, the local approximation was 0.014 eV (0.6% of their mean size) from canonical CCSD(T) on average, and at most 0.04 eV (3%), and bound every complex a little too weakly.", "charges_and_bond_orders": "Charges, Wiberg's bond orders (both in intrinsic atomic orbitals) and frontier levels are ωB97M-V's in SMD. Atoms are numbered by their lines in that point's own structure, and angles are in degrees.", "free_energies": "A free energy adds to each method's energy the zero-point and thermal terms of a rigid rotor and harmonic oscillator, with Grimme's free-rotor entropy for soft modes, at 1 mol/L. Each state is the lowest arrangement that was found for it, with no symmetry number or entropy of conformers, so values are for one bond. Changes of conformer and of hydrogen bonds, the moves of protons away from an intermediate's centre or within the reactants' and products' complexes, and a metal's uptake of water are all taken to be fast.", "barriers_and_rates": "The barrier is the largest rise in free energy along the path, from the separate reactants, their complex, or any intermediate that is reached before that rise's top. B3LYP-D4, with estimated thermal terms, judges which minima off the path are so reached. But where such a minimum seemed deep enough to raise the barrier, and its way in lay within about 30 kJ/mol of that top, ωB97M-V at 25 °C settles it for all methods. Every method's barrier is along the path that is lowest by ωB97M-V, which needn't be its own lowest. Rates are Eyring's, with no tunnelling or recrossing. The continuum is that of pure water at 25 °C at every temperature, which is a rough stand-in for a hot or concentrated bath, and its own entropy is counted in the energy. Bringing molecules together costs a gas's entropy here, so a barrier from the separate reactants probably grows too fast with temperature, by roughly 15 kJ/mol in 100 K, and these rates give no reliable activation energy."}, "known_errors": "These calculations missed their check against measurements, in every method. On 31 measured rates of molecules in water, ωB97M-V's barriers are 13 kJ/mol (17%) off on average, which is over a hundredfold in rate. It orders 49 of 53 clearly different pairs of molecules' rates rightly, but its differences are about as far off as the measured ones are large. Against 19 etch rates of Si, Ge and their compounds, each taken as one site's barrier, it's 27 kJ/mol (30%) off, and orders only 16 of 21 clear pairs rightly, so it doesn't predict selectivities. Its 22 activation energies are 30 kJ/mol (51%) too low on average. No molecule tested an oxidation, fluoride's attack on Si, or any bond of Si or Ge but Si–O, and nothing tested HfO₂, ZrO₂, a low-k film or any III–V compound but AlN. For Si–O bonds, ωB97M-V's barriers are 13 kJ/mol (19%) too high on average for four methylsiloxanes with H₃O⁺ and OH⁻, but 30 (30%) too low against six etch rates of silica. In our own tests, three new searches in place of the one, with an earlier and less thorough way of following them up, moved 102 barriers by 4 kJ/mol (6%) on average, 13 of them by over 10, and by at most 26. Converging and vibrating the structures again in a triple-zeta basis on every atom moved 21 smaller cases' barriers by 1.2 kJ/mol (1.4%) on average, and by at most 4. The forces leave out the grid's response. Adding it, on a finer grid, moved 34 structures' free energies by 0.3 kJ/mol on average (0.4% of a typical barrier), and by at most 3.", "separate_reactants": {"about": "The zero of every level is the cluster alone at 1 mol/L, and the etchant together with its waters at 13.8 mol/L, which is pure water's 55.3 shared among such clusters, each in the continuum.", "cluster": {"centre": "Si6", "centre's_charge": 2.04, "centre's_neighbours": [{"atoms": "Si6–O5", "group": "O(Si), which leaves", "length_ang": 1.609, "bond_order": 0.73, "charge": -1.03, "hydrogen_bonds_accepted": 0}, {"atoms": "Si6–O7", "group": "OH", "length_ang": 1.621, "bond_order": 0.78, "charge": -0.91, "hydrogen_bonds_accepted": 0, "angle_from_the_leaving_atom": 114}, {"atoms": "Si6–O8", "group": "OH", "length_ang": 1.618, "bond_order": 0.78, "charge": -0.91, "hydrogen_bonds_accepted": 0, "angle_from_the_leaving_atom": 109}, {"atoms": "Si6–F9", "group": "F", "length_ang": 1.608, "bond_order": 0.63, "charge": -0.58, "hydrogen_bonds_accepted": 0, "angle_from_the_leaving_atom": 106}], "highest_filled_eV": -11.588, "lowest_empty_eV": 0.46, "imaginary_modes_counted_as_real_per_cm": ["20i"]}, "etchant_with_its_waters": {"molecules": "4 H₂O", "highest_filled_eV": -11.552}}, "mechanism": "associative: the centre takes a new group, and the bond breaks afterwards", "lowest_path_found": [{"point": "the reactants' complex", "molecules": "Si₂H₅O₆F + 4 H₂O", "free_energy_at_25_C_kJ_per_mol": {"ωB97M-V": 1.9, "PBE0-D3(BJ)": -5.9, "r²SCAN-D4": -7.3, "LC-ωPBE-D3(BJ)": 3.8, "CCSD(T)": 5.7, "ωB97M-V in C-PCM": 1.2}, "energy_without_thermal_terms_by_ωB97M-V_kJ_per_mol": -64.4, "centre": "Si6", "centre's_charge": 2.01, "centre's_neighbours": [{"atoms": "Si6–O5", "group": "O(Si), which leaves", "length_ang": 1.617, "bond_order": 0.72, "charge": -1.03, "hydrogen_bonds_accepted": 0}, {"atoms": "Si6–O7", "group": "OH", "length_ang": 1.617, "bond_order": 0.79, "charge": -0.94, "hydrogen_bonds_accepted": 0, "angle_from_the_leaving_atom": 112}, {"atoms": "Si6–O8", "group": "OH", "length_ang": 1.619, "bond_order": 0.79, "charge": -0.94, "hydrogen_bonds_accepted": 0, "angle_from_the_leaving_atom": 112}, {"atoms": "Si6–F9", "group": "F", "length_ang": 1.608, "bond_order": 0.62, "charge": -0.59, "hydrogen_bonds_accepted": 0, "angle_from_the_leaving_atom": 108}]}, {"point": "saddle 1", "what": "Between the two ends of its descents, Si6–O13 forms.", "unstable_mode_per_cm": "156i", "that_mode_mostly_changes": ["Si6–O13"], "free_energy_at_25_C_kJ_per_mol": {"ωB97M-V": 32.1, "PBE0-D3(BJ)": 34.3, "r²SCAN-D4": 28.8, "LC-ωPBE-D3(BJ)": 37.5, "CCSD(T)": 41.0, "ωB97M-V in C-PCM": 34.5}, "energy_without_thermal_terms_by_ωB97M-V_kJ_per_mol": -37.6, "centre": "Si6", "centre's_charge": 1.96, "centre's_neighbours": [{"atoms": "Si6–O5", "group": "O(Si), which leaves", "length_ang": 1.622, "bond_order": 0.71, "charge": -1.02, "hydrogen_bonds_accepted": 0}, {"atoms": "Si6–O7", "group": "OH", "length_ang": 1.634, "bond_order": 0.77, "charge": -0.9, "hydrogen_bonds_accepted": 0, "angle_from_the_leaving_atom": 118}, {"atoms": "Si6–O8", "group": "OH", "length_ang": 1.653, "bond_order": 0.72, "charge": -0.89, "hydrogen_bonds_accepted": 1, "angle_from_the_leaving_atom": 117}, {"atoms": "Si6–F9", "group": "F", "length_ang": 1.662, "bond_order": 0.55, "charge": -0.6, "hydrogen_bonds_accepted": 1, "angle_from_the_leaving_atom": 100}, {"atoms": "Si6–O13", "group": "OH₂", "length_ang": 2.248, "bond_order": 0.22, "charge": -0.73, "hydrogen_bonds_accepted": 0, "angle_from_the_leaving_atom": 83}]}, {"point": "intermediate 1", "what": "an adduct", "molecules": "Si₂H₇O₇F + 3 H₂O", "free_energy_at_25_C_kJ_per_mol": {"ωB97M-V": 27.1, "PBE0-D3(BJ)": 28.6, "r²SCAN-D4": 23.3, "LC-ωPBE-D3(BJ)": 28.8, "CCSD(T)": 34.6, "ωB97M-V in C-PCM": 31.6}, "energy_without_thermal_terms_by_ωB97M-V_kJ_per_mol": -42.7, "centre": "Si6", "centre's_charge": 1.93, "centre's_neighbours": [{"atoms": "Si6–O5", "group": "O(Si), which leaves", "length_ang": 1.644, "bond_order": 0.67, "charge": -1.03, "hydrogen_bonds_accepted": 0}, {"atoms": "Si6–O7", "group": "OH", "length_ang": 1.659, "bond_order": 0.73, "charge": -0.92, "hydrogen_bonds_accepted": 0, "angle_from_the_leaving_atom": 119}, {"atoms": "Si6–O8", "group": "OH", "length_ang": 1.657, "bond_order": 0.73, "charge": -0.92, "hydrogen_bonds_accepted": 0, "angle_from_the_leaving_atom": 116}, {"atoms": "Si6–F9", "group": "F", "length_ang": 1.722, "bond_order": 0.49, "charge": -0.62, "hydrogen_bonds_accepted": 1, "angle_from_the_leaving_atom": 93}, {"atoms": "Si6–O10", "group": "OH₂", "length_ang": 1.904, "bond_order": 0.39, "charge": -0.71, "hydrogen_bonds_accepted": 0, "angle_from_the_leaving_atom": 91}]}, {"point": "saddle 2", "what": "Between the two ends of its descents, H24 moves from O10 to O12.", "unstable_mode_per_cm": "364i", "that_mode_mostly_changes": ["O10–H24", "O12–H24"], "free_energy_at_25_C_kJ_per_mol": {"ωB97M-V": 41.7, "PBE0-D3(BJ)": 37.4, "r²SCAN-D4": 30.7, "LC-ωPBE-D3(BJ)": 38.6, "CCSD(T)": 51.7, "ωB97M-V in C-PCM": 49.7}, "energy_without_thermal_terms_by_ωB97M-V_kJ_per_mol": -17.0, "note": "By ωB97M-V, with the thermal terms, it lies under a neighbouring minimum, and so is no barrier from that side.", "centre": "Si6", "centre's_charge": 1.93, "centre's_neighbours": [{"atoms": "Si6–O5", "group": "O(Si), which leaves", "length_ang": 1.704, "bond_order": 0.58, "charge": -1.05, "hydrogen_bonds_accepted": 0}, {"atoms": "Si6–O7", "group": "OH", "length_ang": 1.681, "bond_order": 0.68, "charge": -0.88, "hydrogen_bonds_accepted": 1, "angle_from_the_leaving_atom": 92}, {"atoms": "Si6–O8", "group": "OH", "length_ang": 1.68, "bond_order": 0.69, "charge": -0.89, "hydrogen_bonds_accepted": 1, "angle_from_the_leaving_atom": 93}, {"atoms": "Si6–F9", "group": "F", "length_ang": 1.734, "bond_order": 0.49, "charge": -0.66, "hydrogen_bonds_accepted": 0, "angle_from_the_leaving_atom": 174}, {"atoms": "Si6–O10", "group": "OH", "length_ang": 1.732, "bond_order": 0.56, "charge": -0.76, "hydrogen_bonds_accepted": 1, "angle_from_the_leaving_atom": 88}], "other_changing_bonds": [{"atoms": "O10–H24", "length_ang": 1.207, "bond_order": 0.41}, {"atoms": "O12–H24", "length_ang": 1.2, "bond_order": 0.42}], "other_imaginary_modes_counted_as_real_per_cm": ["2i"]}, {"point": "intermediate 2", "what": "an adduct", "molecules": "Si₂H₆O₇F⁻ + H₃O⁺ + 2 H₂O", "free_energy_at_25_C_kJ_per_mol": {"ωB97M-V": 50.8, "PBE0-D3(BJ)": 44.0, "r²SCAN-D4": 37.8, "LC-ωPBE-D3(BJ)": 48.1, "CCSD(T)": 61.8, "ωB97M-V in C-PCM": 53.0}, "energy_without_thermal_terms_by_ωB97M-V_kJ_per_mol": -24.9, "centre": "Si6", "centre's_charge": 1.92, "centre's_neighbours": [{"atoms": "Si6–O5", "group": "O(Si), which leaves", "length_ang": 1.705, "bond_order": 0.56, "charge": -1.04, "hydrogen_bonds_accepted": 0}, {"atoms": "Si6–O7", "group": "OH", "length_ang": 1.676, "bond_order": 0.71, "charge": -0.92, "hydrogen_bonds_accepted": 0, "angle_from_the_leaving_atom": 92}, {"atoms": "Si6–O8", "group": "OH", "length_ang": 1.692, "bond_order": 0.66, "charge": -0.88, "hydrogen_bonds_accepted": 1, "angle_from_the_leaving_atom": 92}, {"atoms": "Si6–F9", "group": "F", "length_ang": 1.754, "bond_order": 0.47, "charge": -0.67, "hydrogen_bonds_accepted": 0, "angle_from_the_leaving_atom": 178}, {"atoms": "Si6–O10", "group": "OH", "length_ang": 1.706, "bond_order": 0.62, "charge": -0.85, "hydrogen_bonds_accepted": 1, "angle_from_the_leaving_atom": 90}]}, {"point": "saddle 3", "what": "Between the two ends of its descents, H24 moves from O13 to O5.", "unstable_mode_per_cm": "539i", "that_mode_mostly_changes": ["O13–H24", "O5–H24"], "free_energy_at_25_C_kJ_per_mol": {"ωB97M-V": 48.1, "PBE0-D3(BJ)": 44.3, "r²SCAN-D4": 36.2, "LC-ωPBE-D3(BJ)": 46.2, "CCSD(T)": 60.2, "ωB97M-V in C-PCM": 50.5}, "energy_without_thermal_terms_by_ωB97M-V_kJ_per_mol": -15.5, "note": "By ωB97M-V, with the thermal terms, it lies under a neighbouring minimum, and so is no barrier from that side.", "centre": "Si6", "centre's_charge": 1.92, "centre's_neighbours": [{"atoms": "Si6–O5", "group": "OH(Si), which leaves", "length_ang": 1.843, "bond_order": 0.42, "charge": -0.92, "hydrogen_bonds_accepted": 0}, {"atoms": "Si6–O7", "group": "OH", "length_ang": 1.665, "bond_order": 0.72, "charge": -0.92, "hydrogen_bonds_accepted": 0, "angle_from_the_leaving_atom": 87}, {"atoms": "Si6–O8", "group": "OH", "length_ang": 1.68, "bond_order": 0.67, "charge": -0.88, "hydrogen_bonds_accepted": 1, "angle_from_the_leaving_atom": 88}, {"atoms": "Si6–F9", "group": "F", "length_ang": 1.716, "bond_order": 0.51, "charge": -0.65, "hydrogen_bonds_accepted": 0, "angle_from_the_leaving_atom": 179}, {"atoms": "Si6–O12", "group": "OH", "length_ang": 1.671, "bond_order": 0.69, "charge": -0.9, "hydrogen_bonds_accepted": 1, "angle_from_the_leaving_atom": 88}], "other_changing_bonds": [{"atoms": "O5–H24", "length_ang": 1.192, "bond_order": 0.42}, {"atoms": "O13–H24", "length_ang": 1.224, "bond_order": 0.4}]}, {"point": "intermediate 3", "what": "an adduct", "molecules": "Si₂H₇O₇F + 3 H₂O", "free_energy_at_25_C_kJ_per_mol": {"ωB97M-V": 45.8, "PBE0-D3(BJ)": 48.4, "r²SCAN-D4": 40.6, "LC-ωPBE-D3(BJ)": 48.9, "CCSD(T)": 55.4, "ωB97M-V in C-PCM": 45.0}, "energy_without_thermal_terms_by_ωB97M-V_kJ_per_mol": -26.0, "centre": "Si6", "centre's_charge": 1.93, "centre's_neighbours": [{"atoms": "Si6–O5", "group": "OH(Si), which leaves", "length_ang": 1.893, "bond_order": 0.37, "charge": -0.86, "hydrogen_bonds_accepted": 0}, {"atoms": "Si6–O7", "group": "OH", "length_ang": 1.663, "bond_order": 0.7, "charge": -0.9, "hydrogen_bonds_accepted": 0, "angle_from_the_leaving_atom": 85}, {"atoms": "Si6–O8", "group": "OH", "length_ang": 1.66, "bond_order": 0.72, "charge": -0.92, "hydrogen_bonds_accepted": 0, "angle_from_the_leaving_atom": 86}, {"atoms": "Si6–F9", "group": "F", "length_ang": 1.698, "bond_order": 0.52, "charge": -0.64, "hydrogen_bonds_accepted": 0, "angle_from_the_leaving_atom": 179}, {"atoms": "Si6–O12", "group": "OH", "length_ang": 1.675, "bond_order": 0.68, "charge": -0.88, "hydrogen_bonds_accepted": 1, "angle_from_the_leaving_atom": 87}]}, {"point": "saddle 4", "what": "Between the two ends of its descents, Si6–O5 breaks.", "unstable_mode_per_cm": "137i", "that_mode_mostly_changes": ["O5–Si6"], "free_energy_at_25_C_kJ_per_mol": {"ωB97M-V": 49.3, "PBE0-D3(BJ)": 50.1, "r²SCAN-D4": 45.1, "LC-ωPBE-D3(BJ)": 53.0, "CCSD(T)": 58.3, "ωB97M-V in C-PCM": 48.7}, "energy_without_thermal_terms_by_ωB97M-V_kJ_per_mol": -15.4, "centre": "Si6", "centre's_charge": 1.97, "centre's_neighbours": [{"atoms": "Si6–O5", "group": "OH(Si), which leaves", "length_ang": 2.246, "bond_order": 0.21, "charge": -0.89, "hydrogen_bonds_accepted": 0}, {"atoms": "Si6–O7", "group": "OH", "length_ang": 1.654, "bond_order": 0.71, "charge": -0.88, "hydrogen_bonds_accepted": 1, "angle_from_the_leaving_atom": 81}, {"atoms": "Si6–O8", "group": "OH", "length_ang": 1.637, "bond_order": 0.76, "charge": -0.91, "hydrogen_bonds_accepted": 0, "angle_from_the_leaving_atom": 83}, {"atoms": "Si6–F9", "group": "F", "length_ang": 1.646, "bond_order": 0.57, "charge": -0.62, "hydrogen_bonds_accepted": 0, "angle_from_the_leaving_atom": 179}, {"atoms": "Si6–O12", "group": "OH", "length_ang": 1.648, "bond_order": 0.72, "charge": -0.89, "hydrogen_bonds_accepted": 1, "angle_from_the_leaving_atom": 81}]}, {"point": "the products' complex", "molecules": "SiH₄O₄ + SiH₃O₃F + 3 H₂O", "free_energy_at_25_C_kJ_per_mol": {"ωB97M-V": 16.6, "PBE0-D3(BJ)": 10.4, "r²SCAN-D4": 7.5, "LC-ωPBE-D3(BJ)": 19.3, "CCSD(T)": 21.3, "ωB97M-V in C-PCM": 19.6}, "energy_without_thermal_terms_by_ωB97M-V_kJ_per_mol": -48.1, "centre": "Si6", "centre's_charge": 2.0, "centre's_neighbours": [{"atoms": "Si6–O5", "group": "OH(Si), which leaves", "length_ang": 4.028, "bond_order": 0, "charge": -0.9, "hydrogen_bonds_accepted": 1}, {"atoms": "Si6–O7", "group": "OH", "length_ang": 1.62, "bond_order": 0.78, "charge": -0.94, "hydrogen_bonds_accepted": 0}, {"atoms": "Si6–O8", "group": "OH", "length_ang": 1.629, "bond_order": 0.75, "charge": -0.91, "hydrogen_bonds_accepted": 1}, {"atoms": "Si6–F9", "group": "F", "length_ang": 1.61, "bond_order": 0.62, "charge": -0.59, "hydrogen_bonds_accepted": 0}, {"atoms": "Si6–O13", "group": "OH", "length_ang": 1.618, "bond_order": 0.79, "charge": -0.94, "hydrogen_bonds_accepted": 0}]}], "barrier": {"at_25_C_kJ_per_mol": {"ωB97M-V": 50.8, "PBE0-D3(BJ)": 56.0, "r²SCAN-D4": 52.4, "LC-ωPBE-D3(BJ)": 53.0, "CCSD(T)": 61.8, "ωB97M-V in C-PCM": 53.0}, "range_over_the_methods_kJ_per_mol": 11.0, "that_range_as_percent_of_ωB97M-V's_barrier": 22, "by_ωB97M-V_it_runs": "from the separate reactants to intermediate 2", "its_parts_by_ωB97M-V_kJ_per_mol": {"energy_in_a_vacuum": -24.4, "the_continuum": -0.5, "zero_point_energy": 19.7, "thermal_enthalpy": -8.2, "minus_T_times_entropy": 64.2}, "the_same_rise_by_the_structures'_B3LYP-D4_kJ_per_mol": 39.9}, "rates": [{"celsius": 25, "barrier_by_ωB97M-V_kJ_per_mol": 50.8, "log10_of_the_rate_per_second_in_pure_water": {"ωB97M-V": 3.9, "PBE0-D3(BJ)": 3.0, "r²SCAN-D4": 3.6, "LC-ωPBE-D3(BJ)": 3.5, "CCSD(T)": 2.0, "ωB97M-V in C-PCM": 3.5}}, {"celsius": 80, "barrier_by_ωB97M-V_kJ_per_mol": 62.6, "log10_of_the_rate_per_second_in_pure_water": {"ωB97M-V": 3.6, "PBE0-D3(BJ)": 3.9, "r²SCAN-D4": 4.6, "LC-ωPBE-D3(BJ)": 3.4, "CCSD(T)": 2.0, "ωB97M-V in C-PCM": 3.3}}, {"celsius": 160, "barrier_by_ωB97M-V_kJ_per_mol": 80.1, "log10_of_the_rate_per_second_in_pure_water": {"ωB97M-V": 3.3, "PBE0-D3(BJ)": 3.7, "r²SCAN-D4": 4.3, "LC-ωPBE-D3(BJ)": 3.4, "CCSD(T)": 2.0, "ωB97M-V in C-PCM": 3.0}}], "another_path": {"mechanism": "associative: the centre takes a new group, and the bond breaks afterwards", "points": ["the reactants' complex", "saddle 1", "intermediate 1", "saddle 2", "intermediate 2", {"point": "saddle 5", "what": "Between the two ends of its descents, Si6–O5 breaks and H24 moves from O13 to O5.", "unstable_mode_per_cm": "511i", "that_mode_mostly_changes": ["O13–H24", "O5–H24"], "free_energy_at_25_C_kJ_per_mol": {"ωB97M-V": 56.4, "PBE0-D3(BJ)": 51.0, "r²SCAN-D4": 43.0, "LC-ωPBE-D3(BJ)": 54.5, "CCSD(T)": 67.9, "ωB97M-V in C-PCM": 57.1}, "energy_without_thermal_terms_by_ωB97M-V_kJ_per_mol": -4.7, "centre": "Si6", "centre's_charge": 1.92, "centre's_neighbours": [{"atoms": "Si6–O5", "group": "OH(Si), which leaves", "length_ang": 1.906, "bond_order": 0.39, "charge": -0.92, "hydrogen_bonds_accepted": 0}, {"atoms": "Si6–O7", "group": "OH", "length_ang": 1.68, "bond_order": 0.67, "charge": -0.88, "hydrogen_bonds_accepted": 1, "angle_from_the_leaving_atom": 86}, {"atoms": "Si6–O8", "group": "OH", "length_ang": 1.667, "bond_order": 0.71, "charge": -0.92, "hydrogen_bonds_accepted": 0, "angle_from_the_leaving_atom": 85}, {"atoms": "Si6–F9", "group": "F", "length_ang": 1.703, "bond_order": 0.51, "charge": -0.65, "hydrogen_bonds_accepted": 0, "angle_from_the_leaving_atom": 177}, {"atoms": "Si6–O12", "group": "OH", "length_ang": 1.653, "bond_order": 0.74, "charge": -0.93, "hydrogen_bonds_accepted": 0, "angle_from_the_leaving_atom": 92}], "other_changing_bonds": [{"atoms": "O5–H24", "length_ang": 1.181, "bond_order": 0.43}, {"atoms": "O13–H24", "length_ang": 1.239, "bond_order": 0.39}]}, "the products' complex"], "barrier_at_25_C_kJ_per_mol": {"ωB97M-V": 56.4, "PBE0-D3(BJ)": 56.9, "r²SCAN-D4": 50.3, "LC-ωPBE-D3(BJ)": 54.5, "CCSD(T)": 67.9, "ωB97M-V in C-PCM": 57.1}}, "net_reaction": {"about": "That bond's reaction with the neutral reagent, between separate molecules in the continuum with no explicit water, each at 1 mol/L but for water, which is pure. Against eight measured equilibria, ωB97M-V's net reactions are 28 kJ/mol (109%) too favourable for the four in which HF replaces a borate's OH, and 6 (47%) off on average for the rest.", "smiles": "O + O[Si](O)(O)O[Si](O)(O)F >> O[Si](O)(O)F + O[Si](O)(O)O", "free_energy_at_25_C_kJ_per_mol": {"ωB97M-V": 1.9, "PBE0-D3(BJ)": 2.2, "r²SCAN-D4": 1.5, "LC-ωPBE-D3(BJ)": 3.6, "CCSD(T)": 3.9, "ωB97M-V in C-PCM": 2.9}, "energy_without_thermal_terms_by_ωB97M-V_kJ_per_mol": 19.5}, "other_saddles_or_held_points": {"about": "These are the structures' own B3LYP-D4 energies, with no thermal terms, above the reactants' complex. None is on the paths above.", "list": [{"between": ["intermediate 3", "intermediate 1"], "is_a_saddle": true, "energy_kJ_per_mol": 78.7, "changing_bonds_ang": ["O–H 1.23", "O–H 1.19"]}, {"between": ["the products' complex", "intermediate 1"], "is_a_saddle": true, "energy_kJ_per_mol": 79.9, "changing_bonds_ang": ["O–Si 1.89", "O–H 1.23", "O–H 1.19"]}]}, "starts_in_the_search": 10788, "series": ["Si–OSi(OH)₃, with OH or F on the centre, in which what changes is the number of F groups on the centre", "M(OH)₂F–OM(OH)₃, in which what changes is the element M", "Si(OH)₂F–OSi(OH)₃ with each etchant"], "structures_ang": {"the separate cluster": ["O -1.373 -2.008 1.056", "Si -1.193 -0.834 -0.059", "O -0.459 -1.336 -1.431", "O -2.723 -0.322 -0.278", "O -0.245 0.373 0.488", "Si 1.176 1.127 0.499", "O 1.483 1.993 -0.837", "O 2.341 0.025 0.709", "F 1.125 2.130 1.755", "H -0.593 -2.498 1.358", "H -0.848 -2.066 -1.935", "H -2.898 0.391 -0.910", "H 0.929 2.752 -1.075", "H 3.277 0.275 0.660"], "the reactants' complex": ["O 0.881 -1.774 -2.018", "Si 0.174 -1.903 -0.554", "O -0.166 -3.461 -0.233", "O 1.159 -1.442 0.667", "O -1.186 -0.998 -0.522", "Si -2.079 0.295 -0.903", "O -2.407 1.200 0.397", "O -1.460 1.110 -2.158", "F -3.518 -0.224 -1.396", "O 1.860 1.144 0.301", "O 1.211 0.935 -2.333", "O -0.026 -0.679 3.095", "O -0.270 1.734 1.902", "H 1.086 -0.856 -2.317", "H -0.810 -3.932 -0.781", "H 1.555 -0.534 0.576", "H -1.647 1.473 0.982", "H -0.475 1.119 -2.291", "H 1.150 1.518 0.881", "H 2.699 1.496 0.636", "H 1.564 1.171 -1.440", "H 1.731 1.429 -2.984", "H -0.881 -1.120 3.218", "H 0.365 -1.098 2.297", "H -0.215 0.912 2.460", "H -0.296 2.484 2.517"], "saddle 1": ["O -1.332 1.124 -1.358", "Si -0.716 1.769 0.009", "O -0.351 3.334 -0.289", "O -1.827 1.693 1.195", "O 0.619 0.948 0.462", "Si 1.707 -0.223 0.186", "O 3.095 -0.187 1.049", "O 1.124 -1.650 -0.412", "F 2.383 0.345 -1.222", "O 0.492 0.816 -3.318", "O -1.840 -0.919 1.963", "O -1.729 -1.678 -0.642", "O 0.870 -1.061 2.096", "H -0.715 1.008 -2.132", "H 0.078 3.857 0.405", "H -1.958 0.798 1.597", "H 3.034 -0.419 1.986", "H 1.410 -1.860 -1.315", "H 0.351 0.017 -3.851", "H 1.293 0.628 -2.794", "H -1.963 -1.332 1.069", "H -2.438 -1.375 2.574", "H -0.762 -1.826 -0.596", "H -1.798 -0.782 -1.027", "H 1.097 -1.994 2.236", "H -0.123 -1.031 2.128"], "intermediate 1": ["O -2.373 -1.400 -1.247", "Si -1.306 -1.050 -0.070", "O -0.308 -2.330 0.114", "O -2.097 -0.715 1.341", "O -0.511 0.307 -0.419", "Si 0.849 1.202 -0.650", "O 2.270 0.427 -1.009", "O 0.749 2.808 -0.252", "F 0.479 1.487 -2.307", "O 1.361 0.940 1.166", "O 1.915 -1.657 1.621", "O -0.677 1.196 2.813", "O -1.564 -0.052 -3.458", "H -2.158 -0.983 -2.124", "H 0.482 -2.202 0.689", "H -2.549 -1.428 1.816", "H 2.434 0.319 -1.957", "H 0.462 3.378 -0.979", "H 1.664 0.012 1.363", "H 0.618 1.123 1.823", "H 2.758 -1.984 1.266", "H 1.913 -1.912 2.558", "H -1.123 2.056 2.777", "H -1.298 0.563 2.386", "H -0.829 0.491 -3.106", "H -1.163 -0.595 -4.154"], "saddle 2": ["O 2.423 -0.670 -0.058", "Si 1.530 0.656 0.359", "O 1.822 1.859 -0.714", "O 2.020 1.288 1.786", "O -0.023 0.218 0.405", "Si -1.044 -1.140 0.537", "O -1.373 -0.812 2.152", "O 0.178 -2.211 0.110", "F -2.190 -2.441 0.567", "O -2.044 -0.447 -0.696", "O 0.813 1.158 -3.203", "O -1.591 1.445 -2.112", "O 0.562 0.203 3.797", "H 1.856 -1.472 -0.069", "H 1.568 1.669 -1.643", "H 1.568 0.911 2.585", "H -1.991 -1.432 2.566", "H -0.077 -3.144 0.083", "H -0.696 1.340 -2.553", "H -2.829 -0.944 -0.974", "H 0.986 1.698 -3.992", "H 1.030 0.247 -3.461", "H -1.538 2.254 -1.574", "H -1.799 0.509 -1.389", "H -0.158 -0.201 3.251", "H 0.993 -0.543 4.240"], "intermediate 2": ["O -2.633 -0.563 -0.060", "Si -1.823 0.738 -0.623", "O -1.273 0.472 -2.177", "O -2.971 1.910 -0.638", "O -0.508 1.092 0.180", "Si 0.803 1.291 1.253", "O 0.274 2.819 1.694", "O 0.348 -0.076 2.141", "F 2.194 1.471 2.306", "O 1.889 1.100 -0.050", "O -0.679 -2.202 0.892", "O 1.025 -2.636 -1.167", "O 1.240 -0.272 -2.074", "H -2.052 -1.284 0.288", "H -1.891 0.152 -2.851", "H -2.742 2.767 -1.025", "H 0.854 3.248 2.339", "H 0.949 -0.274 2.875", "H -0.870 -2.925 1.508", "H 2.825 1.114 0.198", "H 0.423 -2.549 -0.380", "H -0.272 -1.471 1.434", "H 1.549 0.306 -1.268", "H 1.863 -2.981 -0.819", "H 1.193 -1.250 -1.726", "H 0.287 0.002 -2.252"], "saddle 3": ["O 0.063 1.545 -2.839", "Si 0.798 0.844 -1.561", "O 2.054 1.784 -1.102", "O 1.391 -0.618 -1.948", "O -0.253 0.715 -0.285", "Si -1.967 0.046 -0.180", "O -2.389 1.451 0.610", "O -1.335 -1.235 0.706", "F -3.557 -0.591 -0.073", "O 2.463 -0.676 2.064", "O 1.138 -2.195 0.225", "O -1.970 -0.036 -1.849", "O 0.649 1.182 1.906", "H -0.839 1.188 -2.962", "H 1.894 2.719 -0.906", "H 1.384 -1.296 -1.223", "H -3.311 1.466 0.902", "H -2.000 -1.875 0.999", "H 2.058 -1.333 1.443", "H 2.505 -1.123 2.924", "H 1.168 -3.163 0.179", "H 0.199 -1.950 0.434", "H -2.783 -0.392 -2.236", "H 0.192 0.976 0.790", "H 1.391 0.503 2.045", "H 1.057 2.063 1.936"], "intermediate 3": ["O 0.219 1.240 -1.983", "Si 0.917 -0.173 -1.583", "O 2.472 -0.024 -1.132", "O 0.910 -1.200 -2.841", "O 0.104 -0.816 -0.257", "Si -1.737 -1.206 -0.054", "O -1.771 -1.200 -1.717", "O -1.250 -2.560 0.773", "F -3.395 -1.540 0.100", "O -0.195 2.368 0.461", "O 2.350 1.564 1.128", "O -1.848 0.232 0.797", "O 1.474 -0.905 1.874", "H 0.026 1.838 -1.220", "H 2.639 0.586 -0.375", "H 0.027 -1.527 -3.083", "H -2.646 -1.316 -2.114", "H -1.980 -3.086 1.130", "H -0.846 1.660 0.697", "H -0.636 3.214 0.633", "H 1.492 2.035 1.003", "H 2.977 2.213 1.482", "H -2.735 0.426 1.135", "H 0.646 -0.897 0.628", "H 1.879 -0.004 1.854", "H 0.906 -0.922 2.661"], "saddle 4": ["O 2.425 -0.241 -2.044", "Si 0.820 -0.014 -1.835", "O 0.037 -0.667 -3.112", "O 0.607 1.592 -1.708", "O 0.268 -0.769 -0.472", "Si -1.831 -1.335 0.095", "O -1.529 -0.215 1.274", "O -1.172 -2.826 0.232", "F -3.357 -1.764 0.536", "O -0.472 2.243 0.669", "O 1.878 1.969 2.067", "O -2.136 -0.731 -1.407", "O 1.788 -0.701 1.615", "H 2.742 -1.125 -2.285", "H -0.907 -0.820 -2.909", "H 0.185 1.925 -0.872", "H -2.214 -0.143 1.957", "H -0.240 -2.903 -0.020", "H -1.123 2.956 0.756", "H -0.938 1.408 0.917", "H 1.020 2.194 1.634", "H 1.768 2.223 2.996", "H -3.064 -0.748 -1.688", "H 0.872 -0.753 0.348", "H 2.683 -1.018 1.416", "H 1.890 0.262 1.839"], "the products' complex": ["O 0.717 0.282 -2.716", "Si -0.104 -0.900 -1.926", "O -1.613 -0.475 -1.475", "O -0.234 -2.166 -2.951", "O 0.842 -1.182 -0.621", "Si -1.166 1.202 1.931", "O -1.849 -0.228 2.269", "O -1.328 1.549 0.347", "F -2.044 2.248 2.784", "O -0.428 -2.394 1.441", "O 2.240 0.829 0.634", "O 0.738 2.572 -0.967", "O 0.358 1.380 2.447", "H 0.474 0.483 -3.633", "H -1.667 0.246 -0.803", "H -0.889 -2.857 -2.773", "H -1.374 -1.051 1.991", "H -0.588 2.039 -0.126", "H -0.978 -3.136 1.140", "H 0.143 -2.765 2.135", "H 1.880 0.045 0.156", "H 3.150 0.610 0.886", "H 0.732 1.967 -1.737", "H 1.446 2.192 -0.404", "H 0.428 -1.663 0.141", "H 1.112 1.172 1.830"], "saddle 5": ["O -0.137 1.324 -2.862", "Si 0.777 0.764 -1.620", "O 2.025 1.754 -1.263", "O 1.395 -0.689 -1.976", "O -0.261 0.731 -0.342", "Si -2.053 0.144 -0.064", "O -1.394 -1.360 0.291", "O -2.097 1.312 1.125", "F -3.629 -0.400 0.283", "O 2.284 -0.794 2.185", "O 1.130 -2.243 0.182", "O -2.481 0.502 -1.620", "O 0.780 1.298 1.768", "H 0.110 1.145 -3.782", "H 1.854 2.694 -1.101", "H 1.403 -1.365 -1.247", "H -2.058 -2.022 0.535", "H -2.925 1.315 1.626", "H 1.912 -1.418 1.512", "H 2.157 -1.231 3.041", "H 1.178 -3.210 0.129", "H 0.166 -2.012 0.272", "H -1.802 0.880 -2.211", "H 0.235 1.020 0.690", "H 0.072 1.355 2.430", "H 1.360 0.505 2.019"]}, "run_times": ["search by a learned potential (OrbMol-v2) plus a model of solvation (26 atoms): 697 s on 32 vCPUs (Intel Xeon).", "convergence of saddles, with the descents to their ends, by B3LYP-D4 in C-PCM water, in PySCF, 7 runs (26 atoms): 453 to 915 s each on 8 vCPUs (AMD EPYC, Intel Xeon).", "relaxation of the lowest candidates by B3LYP-D4 in C-PCM water, in PySCF, 6 runs (14 to 26 atoms): 283 to 465 s each on 8 vCPUs (AMD EPYC, Intel Xeon).", "vibrations by B3LYP-D4 in C-PCM water, in PySCF, 11 runs (14 to 26 atoms): 184 to 1,407 s each on 16 vCPUs (AMD EPYC).", "search by a learned potential (OrbMol-v2) plus a model of solvation, 2 runs (12 to 14 atoms): 110 to 287 s each on 16 vCPUs (AMD EPYC, Intel Xeon).", "relaxation of the lowest candidates by B3LYP-D4 in C-PCM water, in PySCF, 4 runs (3 to 12 atoms): 17 to 133 s each on 4 vCPUs (AMD EPYC).", "vibrations by B3LYP-D4 in C-PCM water, in PySCF, 4 runs (3 to 12 atoms): 7 to 235 s each on 4 vCPUs (AMD EPYC, Intel Xeon).", "search by a learned potential (OrbMol-v2) plus a model of solvation, 3 runs (3 to 9 atoms): 10 to 208 s each on 4 vCPUs (AMD EPYC).", "def2-TZVPD single points in PySCF, in four functionals in SMD water, and in ωB97M-V also in C-PCM and a vacuum, 10 runs (26 atoms): 409 to 752 s each on 8 vCPUs (AMD EPYC, Intel Xeon).", "def2-TZVPD single points in PySCF, in four functionals in SMD water, and in ωB97M-V also in C-PCM and a vacuum, 5 runs (3 to 14 atoms): 18 to 247 s each on 4 vCPUs (AMD EPYC, Intel Xeon)."]}